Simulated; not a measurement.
{"formula": "SiP", "space_group": "Cmc2_1", "property": "relaxed structure and ground state", "method": {"name": "rVV10", "program": "VASP 6.6.1", "in_general": "The crystal is relaxed with density functional theory in VASP, a plane-wave PAW code, using rVV10, a nonlocal van der Waals functional, with spin. DFT starts from a learned potential's guess (PET-MAD or PET-OMat) where that lies near the starting structure, and from the starting structure too where the guess goes far. A few collinear magnetic orders are tried wherever a moment survives, and the relaxation keeps the starting symmetry unless such an order lowers it. All this is at 0 K, for perfectly ordered crystals, without zero-point energy, spin–orbit coupling or a Hubbard U. VASP gives the energies, forces and stresses, and our own optimiser moves the atoms and the cell, with the stress corrected for the finite cutoff."}, "structure": {"cell": {"a": 3.559, "b": 20.797, "c": 13.665}, "sites": [["Si", "4a", 0, 0.0608, 0], ["Si", "4a", 0, 0.1709, 0.0427], ["Si", "4a", 0, 0.2017, 0.6152], ["Si", "4a", 0, 0.2048, 0.4427], ["Si", "4a", 0, 0.4333, 0.9277], ["Si", "4a", 0, 0.4364, 0.1004], ["P", "4a", 0, -0.0003, 0.6436], ["P", "4a", 0, 0.1134, 0.3493], ["P", "4a", 0, 0.2315, 0.8996], ["P", "4a", 0, 0.31, 0.6458], ["P", "4a", 0, 0.345, 0.1936], ["P", "4a", 0, 0.4585, 0.3969]], "relaxed_in": "rVV10", "starting_structure": "a measured one from the Crystallography Open Database", "before_relaxation": {"space_group": "Cmc2_1", "cell": {"a": 3.526, "b": 20.563, "c": 13.666}, "sites": [["Si", "4a", 0, 0.06, 0], ["Si", "4a", 0, 0.1707, 0.0422], ["Si", "4a", 0, 0.2019, 0.6147], ["Si", "4a", 0, 0.2048, 0.443], ["Si", "4a", 0, 0.4326, 0.9279], ["Si", "4a", 0, 0.4358, 0.0994], ["P", "4a", 0, 0.0003, 0.6423], ["P", "4a", 0, 0.1138, 0.3497], ["P", "4a", 0, 0.231, 0.9001], ["P", "4a", 0, 0.3104, 0.6447], ["P", "4a", 0, 0.3445, 0.1928], ["P", "4a", 0, 0.4588, 0.3975]]}}, "values": {"volume_Å3_per_atom": 21.07, "density_g_per_cm3": 2.33, "formation_energy_eV_per_atom": -0.141, "band_gap_eV": 1.16, "least_direct_gap_eV": 1.31, "magnetic_order": "none"}, "measured": ["Measured at an unlisted temperature: a = 3.526 Å, b = 20.563 Å and c = 13.666 Å (Li et al., CrystEngComm, 2017; COD 7229436). The relaxed volume is 2.1% larger. In the measured cell, the relaxed fractional coordinates put every atom within 0.02 Å of its measured place."], "notes_on_the_results": {"notes": ["Relaxed SiP: space group Cmc2_1, 24 atoms in the primitive cell, 21.07 Å³ per atom, 2.33 g/cm³", "Neighbours: Si1, Si2, Si3, Si4, Si5 and Si6 have 3 P at 2.29 to 2.33 Å and 1 Si at 2.36 Å [SiP₃, with angles of 101 to 115°]. P1, P2, P3, P4, P5 and P6 have 3 Si at 2.29 to 2.33 Å.", "The strongest bonds, judged by their lengths, form layers, and the shortest contact between those is P–P at 3.65 Å.", "Formation energy: −0.141 eV per atom, from Si (space group Fd-3m) and black P (space group Cmce; measured enthalpies usually start from red P or else from white P, which lies higher).", "Magnetism: no moments survive from a start with parallel spins.", "Band gap (rVV10): 1.16 eV, indirect, from a point near k = (0.07, 0.11, 0) to a point near k = (0.36, 0.96, 0). The least direct gap is 1.31 eV, at Γ. Here k is in the reciprocal axes of the conventional cell."]}, "run_times": {"this_calculation": ["VASP, rVV10 single point (24 atoms, 10 k-points, spin-polarised, light settings): 44 s on 32 vCPUs (AMD EPYC).", "The learned potential PET-OMat, finite-difference Hessian to precondition DFT's relaxation, 3 runs (24 atoms): 12 s each on 4 vCPUs (Intel Xeon), summing to 36 s.", "VASP, rVV10 relaxation, 3 runs (24 atoms): from 56 s (10 k-points, 3 steps) to 3.4 min (81 k-points, 3 steps) on 32 vCPUs (AMD EPYC), summing to 6.8 min.", "VASP, rVV10 single point with band energies (24 atoms, 20 k-points, bands at 103 k-points): 9.1 min on 32 vCPUs (AMD EPYC).", "Together these used 8.9 vCPU-hours."]}}